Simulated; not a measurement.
{"series": "A free film of monoclinic (P2₁/c) HfO2 with (110) faces, 8 layers of cations thick, at its crystal's own lattice, with n × (HCl taken up) on each face of the cell", "what_changes": "the number n", "about": "These values are gathered from the members' own records, and the series may have further members that aren't given here. A pair of members is compared in the methods that have both. The methods disagree on it if two put it in opposite orders, each by more than any stated margin, and it's otherwise too close to tell if one is within that margin. Signs are counted likewise. A percentage is null where the mean size is within the margin. Agreement between methods doesn't show that they're right.", "quantities": [{"quantity": "the mean surface energy of its two faces, against free HCl at 0 K, in J/m²", "methods_and_checks": ["Single points, in VASP unless another code is named, on r²SCAN+rVV10 structures that the learned potential PET-MAD searched, at 0 K with static nuclei. One-shot HSE06 is HSE06's energy and levels on r²SCAN+rVV10's orbitals, without self-consistency. It hasn't been checked against measurements. A search with twice the effort, from another seed, found a lower form, by over 0.02 J/m², in 3 of 34 films with an ending or moved ions that keep their phase. The largest gain was 0.09 J/m², or 8% of their mean surface energy. The records give the forms so found, but a film with no such start may have missed as much."], "members": [{"member": "n = 1", "r²SCAN+rVV10": 0.805, "r²SCAN": 0.631, "PBEsol": 0.58, "LDA": 0.667, "one-shot HSE06": 0.531}, {"member": "n = 3", "r²SCAN+rVV10": -0.177, "r²SCAN": -0.152, "PBEsol": -0.239, "LDA": -0.512, "one-shot HSE06": -0.093}], "agreement": {"margin": 0.02, "all methods": {"on_each_member's_sign": {"agree": 2, "disagree": 0}, "on_each_pair's_order": {"agree": 1, "disagree": 0}}, "r²SCAN against r²SCAN+rVV10": {"on_each_member's_sign": {"agree": 2, "disagree": 0}, "on_each_pair's_order": {"agree": 1, "disagree": 0}, "mean_difference": -0.0745, "mean_absolute_difference_as_percent_of_the_mean_size": 20.3, "mean_absolute_difference_in_changes_between_members_as_percent_of_their_mean_size": 20.3}, "PBEsol against r²SCAN+rVV10": {"on_each_member's_sign": {"agree": 2, "disagree": 0}, "on_each_pair's_order": {"agree": 1, "disagree": 0}, "mean_difference": -0.144, "mean_absolute_difference_as_percent_of_the_mean_size": 29.2, "mean_absolute_difference_in_changes_between_members_as_percent_of_their_mean_size": 16.6}, "LDA against r²SCAN+rVV10": {"on_each_member's_sign": {"agree": 2, "disagree": 0}, "on_each_pair's_order": {"agree": 1, "disagree": 0}, "mean_difference": -0.237, "mean_absolute_difference_as_percent_of_the_mean_size": 48.2, "mean_absolute_difference_in_changes_between_members_as_percent_of_their_mean_size": 20.1}, "one-shot HSE06 against r²SCAN+rVV10": {"on_each_member's_sign": {"agree": 2, "disagree": 0}, "on_each_pair's_order": {"agree": 1, "disagree": 0}, "mean_difference": -0.095, "mean_absolute_difference_as_percent_of_the_mean_size": 36.5, "mean_absolute_difference_in_changes_between_members_as_percent_of_their_mean_size": 36.5}}}, {"quantity": "the film's energy over the compound's usual crystal, against free HCl at 0 K, in meV per cation", "methods_and_checks": ["Single points, in VASP unless another code is named, on r²SCAN+rVV10 structures that the learned potential PET-MAD searched, at 0 K with static nuclei. One-shot HSE06 is HSE06's energy and levels on r²SCAN+rVV10's orbitals, without self-consistency. It hasn't been checked against measurements. A search with twice the effort, from another seed, found a lower form, by over 0.02 J/m², in 3 of 34 films with an ending or moved ions that keep their phase. The largest gain was 0.09 J/m², or 8% of their mean surface energy. The records give the forms so found, but a film with no such start may have missed as much."], "members": [{"member": "n = 1", "r²SCAN+rVV10": 237.9, "r²SCAN": 186.6, "PBEsol": 171.5, "LDA": 197.1, "one-shot HSE06": 157.0}, {"member": "n = 3", "r²SCAN+rVV10": -52.4, "r²SCAN": -44.8, "PBEsol": -70.7, "LDA": -151.4, "one-shot HSE06": -27.4}], "agreement": {"margin": 3.0, "all methods": {"on_each_member's_sign": {"agree": 2, "disagree": 0}, "on_each_pair's_order": {"agree": 1, "disagree": 0}}, "r²SCAN against r²SCAN+rVV10": {"on_each_member's_sign": {"agree": 2, "disagree": 0}, "on_each_pair's_order": {"agree": 1, "disagree": 0}, "mean_difference": -21.9, "mean_absolute_difference_as_percent_of_the_mean_size": 20.3, "mean_absolute_difference_in_changes_between_members_as_percent_of_their_mean_size": 20.3}, "PBEsol against r²SCAN+rVV10": {"on_each_member's_sign": {"agree": 2, "disagree": 0}, "on_each_pair's_order": {"agree": 1, "disagree": 0}, "mean_difference": -42.4, "mean_absolute_difference_as_percent_of_the_mean_size": 29.2, "mean_absolute_difference_in_changes_between_members_as_percent_of_their_mean_size": 16.6}, "LDA against r²SCAN+rVV10": {"on_each_member's_sign": {"agree": 2, "disagree": 0}, "on_each_pair's_order": {"agree": 1, "disagree": 0}, "mean_difference": -69.9, "mean_absolute_difference_as_percent_of_the_mean_size": 48.2, "mean_absolute_difference_in_changes_between_members_as_percent_of_their_mean_size": 20.0}, "one-shot HSE06 against r²SCAN+rVV10": {"on_each_member's_sign": {"agree": 2, "disagree": 0}, "on_each_pair's_order": {"agree": 1, "disagree": 0}, "mean_difference": -28.0, "mean_absolute_difference_as_percent_of_the_mean_size": 36.5, "mean_absolute_difference_in_changes_between_members_as_percent_of_their_mean_size": 36.5}}}, {"quantity": "the film's gap, in eV", "methods_and_checks": ["Single points, in VASP unless another code is named, on r²SCAN+rVV10 structures that the learned potential PET-MAD searched, at 0 K with static nuclei. One-shot HSE06 is HSE06's energy and levels on r²SCAN+rVV10's orbitals, without self-consistency. The crystals' ionisation energies in HSE06, one-shot or self-consistent, against 9 from photoemission on oxides and GaN: 7% off on average (our mark is 10%), and 3 are too large in size; the changes between them are 71% off (mark 50%), and 24 of 27 go the right way. This missed our marks. A search with twice the effort, from another seed, found a lower form, by over 0.02 J/m², in 3 of 34 films with an ending or moved ions that keep their phase. The largest gain was 0.09 J/m², or 8% of their mean surface energy. The records give the forms so found, but a film with no such start may have missed as much. With hydrogen on the faces, the levels depend on which of several nearly tied arrangements is lowest. In 33 of our first 94 watered films with several forms, those within 0.1 eV of each other differed by over 0.5 eV in the vacuum's step, and by up to 1.9 eV, or 30% of an ionisation energy. One-shot gaps are wider than self-consistent ones by 10% in TiO2, 32% in CeO2, and within 5% of them in our other compounds that had both."], "members": [{"member": "n = 1", "r²SCAN+rVV10": 4.56, "one-shot HSE06": 5.76}, {"member": "n = 3", "r²SCAN+rVV10": 4.09, "one-shot HSE06": 5.21}], "agreement": {"margin": 0.05, "one-shot HSE06 against r²SCAN+rVV10": {"on_each_member's_sign": {"agree": 2, "disagree": 0}, "on_each_pair's_order": {"agree": 1, "disagree": 0}, "mean_difference": 1.16, "mean_absolute_difference_as_percent_of_the_mean_size": 26.8, "mean_absolute_difference_in_changes_between_members_as_percent_of_their_mean_size": 17.0}}}, {"quantity": "the crystal's ionisation energy through the film's faces, as their mean, in eV", "methods_and_checks": ["Single points, in VASP unless another code is named, on r²SCAN+rVV10 structures that the learned potential PET-MAD searched, at 0 K with static nuclei. One-shot HSE06 is HSE06's energy and levels on r²SCAN+rVV10's orbitals, without self-consistency. The crystals' ionisation energies in HSE06, one-shot or self-consistent, against 9 from photoemission on oxides and GaN: 7% off on average (our mark is 10%), and 3 are too large in size; the changes between them are 71% off (mark 50%), and 24 of 27 go the right way. This missed our marks. A search with twice the effort, from another seed, found a lower form, by over 0.02 J/m², in 3 of 34 films with an ending or moved ions that keep their phase. The largest gain was 0.09 J/m², or 8% of their mean surface energy. The records give the forms so found, but a film with no such start may have missed as much. With hydrogen on the faces, the levels depend on which of several nearly tied arrangements is lowest. In 33 of our first 94 watered films with several forms, those within 0.1 eV of each other differed by over 0.5 eV in the vacuum's step, and by up to 1.9 eV, or 30% of an ionisation energy. One-shot gaps are wider than self-consistent ones by 10% in TiO2, 32% in CeO2, and within 5% of them in our other compounds that had both."], "members": [{"member": "n = 1", "r²SCAN+rVV10": 8.19, "one-shot HSE06": 8.92}, {"member": "n = 3", "r²SCAN+rVV10": 8.82, "one-shot HSE06": 9.55}], "agreement": {"margin": 0.05, "one-shot HSE06 against r²SCAN+rVV10": {"on_each_member's_sign": {"agree": 2, "disagree": 0}, "on_each_pair's_order": {"agree": 1, "disagree": 0}, "mean_difference": 0.73, "mean_absolute_difference_as_percent_of_the_mean_size": 8.6, "mean_absolute_difference_in_changes_between_members_as_percent_of_their_mean_size": 0.0}}}, {"quantity": "the energy of the change from the bare film, against free HCl at 0 K, in eV for each (HCl taken up)", "methods_and_checks": ["Single points, in VASP unless another code is named, on r²SCAN+rVV10 structures that the learned potential PET-MAD searched, at 0 K with static nuclei. One-shot HSE06 is HSE06's energy and levels on r²SCAN+rVV10's orbitals, without self-consistency. It hasn't been checked against measurements. A search with twice the effort, from another seed, found a lower form, by over 0.02 J/m², in 3 of 34 films with an ending or moved ions that keep their phase. The largest gain was 0.09 J/m², or 8% of their mean surface energy. The records give the forms so found, but a film with no such start may have missed as much."], "members": [{"member": "n = 1", "r²SCAN+rVV10": -2.589, "r²SCAN": -2.438, "PBEsol": -2.245, "LDA": -2.487, "one-shot HSE06": -2.327}, {"member": "n = 3", "r²SCAN+rVV10": -1.637, "r²SCAN": -1.43, "PBEsol": -1.394, "LDA": -1.758, "one-shot HSE06": -1.267}], "agreement": {"margin": 0.03, "all methods": {"on_each_member's_sign": {"agree": 2, "disagree": 0}, "on_each_pair's_order": {"agree": 1, "disagree": 0}}, "r²SCAN against r²SCAN+rVV10": {"on_each_member's_sign": {"agree": 2, "disagree": 0}, "on_each_pair's_order": {"agree": 1, "disagree": 0}, "mean_difference": 0.179, "mean_absolute_difference_as_percent_of_the_mean_size": 8.5, "mean_absolute_difference_in_changes_between_members_as_percent_of_their_mean_size": 5.9}, "PBEsol against r²SCAN+rVV10": {"on_each_member's_sign": {"agree": 2, "disagree": 0}, "on_each_pair's_order": {"agree": 1, "disagree": 0}, "mean_difference": 0.293, "mean_absolute_difference_as_percent_of_the_mean_size": 13.9, "mean_absolute_difference_in_changes_between_members_as_percent_of_their_mean_size": 10.6}, "LDA against r²SCAN+rVV10": {"on_each_member's_sign": {"agree": 2, "disagree": 0}, "on_each_pair's_order": {"agree": 1, "disagree": 0}, "mean_difference": -0.0095, "mean_absolute_difference_as_percent_of_the_mean_size": 5.3, "mean_absolute_difference_in_changes_between_members_as_percent_of_their_mean_size": 23.4}, "one-shot HSE06 against r²SCAN+rVV10": {"on_each_member's_sign": {"agree": 2, "disagree": 0}, "on_each_pair's_order": {"agree": 1, "disagree": 0}, "mean_difference": 0.316, "mean_absolute_difference_as_percent_of_the_mean_size": 15.0, "mean_absolute_difference_in_changes_between_members_as_percent_of_their_mean_size": 11.3}}}, {"quantity": "the mean surface stress, in N/m", "methods_and_checks": ["Single points, in VASP unless another code is named, on r²SCAN+rVV10 structures that the learned potential PET-MAD searched, at 0 K with static nuclei. One-shot HSE06 is HSE06's energy and levels on r²SCAN+rVV10's orbitals, without self-consistency. It hasn't been checked against measurements. A search with twice the effort, from another seed, found a lower form, by over 0.02 J/m², in 3 of 34 films with an ending or moved ions that keep their phase. The largest gain was 0.09 J/m², or 8% of their mean surface energy. The records give the forms so found, but a film with no such start may have missed as much."], "members": [{"member": "n = 1", "r²SCAN+rVV10": -0.1}, {"member": "n = 3", "r²SCAN+rVV10": -2.08}]}]}